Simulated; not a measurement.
{"formula": "Mn(SO2)2(AsF6)2", "space_group": "Fdd2", "property": "altermagnetism and spin splitting", "method": {"name": "r²SCAN+U (U = 1.7 eV on Mn)", "program": "dft", "known_error": "Its classing of a given order agreed with a second analysis for all 137 antiferromagnets in our tests, and r²SCAN overstated the largest splitting by 40% in the one metal that we set against photoemission (Yang et al., arXiv:2405.12575)."}, "notes": ["These values belong to the calculated collinear order, which may well not be the real one, and another order would have others.", "In the calculated order, spins are opposed in all of the Mn–Mn pairs at 6.31 Å and in none at 8.79 Å. The real crystal's pattern can be another.", "The splittings leave out spin–orbit coupling, and are between each band and the same band of the other spin at its k-point. Bands are paired in order of energy, which understates a splitting where they cross.", "A mean splitting is over a k-mesh with points where symmetry allows no splitting, which in our tests made it typically 5% too low, and can hide most of a small one.", "The remaining notes are on the crystal's structure and ground state.", "In our tests on five chlorides and bromides, the gap in r²SCAN with a U was up to 1.5 eV too narrow. We have tested no fluoride, whose gap may be several eV too narrow.", "r²SCAN+U can choose the wrong magnetic order, or give one to a crystal that really has none."], "caution": "Some of these results are doubtful; see the notes after them.", "values": {"is_altermagnet": true, "largest_spin_moment_within_a_sphere_μB": 4.29, "wave_type": "d", "mean_splitting_in_the_top_1_eV_of_filled_states_eV": 0.001, "mean_splitting_in_the_bottom_1_eV_of_empty_states_eV": 0.002, "largest_splitting_in_those_filled_states_eV": 0.005, "is_clearly_below_other_sorts_of_order": false, "best_other_order_less_best_altermagnet_meV_per_magnetic_atom": 0.3}, "structure": {"cell": {"a": 15.06, "b": 18.086, "c": 9.063}, "sites": [["Mn", "8a", 0, 0, 0.0061], ["As", "16b", 0.0893, 0.1927, 0.946], ["S", "16b", 0.0943, 0.1536, 0.4628], ["O", "16b", 0.0649, 0.1054, 0.3477], ["O", "16b", 0.0871, 0.4571, 0.6728], ["F", "16b", 0.0033, 0.2031, 0.0699], ["F", "16b", 0.0168, 0.1834, 0.802], ["F", "16b", 0.0708, 0.4278, 0.0846], ["F", "16b", 0.0838, 0.0951, 0.9812], ["F", "16b", 0.0854, 0.4486, 0.3491], ["F", "16b", 0.0964, 0.2873, 0.9234]], "relaxed_in": "r²SCAN+U (U = 1.7 eV on Mn)", "starting_structure": "a measured one from the Crystallography Open Database"}, "ground_state": {"method": "r²SCAN+U", "program": "dft", "energy_above_hull_meV_per_atom": 27, "magnetic_order": "antiferromagnetic"}, "notes_on_the_results": {"notes": ["It is an altermagnet, of d-wave type. No translation or inversion takes one spin's atoms to the other's, but a glide reflection does. So the two spins' bands are split, with a sign that changes across two surfaces through Γ. Of the orders that were searched, the best that isn't an altermagnet lies within 0.5 meV per Mn of it, which is too close to rank. That compares the best order of each sort on the structure and k-points of the search's rougher runs, and so leaves out what each gains by relaxing. An order that alternates from cell to cell is no altermagnet. For each of the 4 distinct ways to double the cell, the one that is most like this order was also run, with no atom moved from this order's own relaxed structure. The lowest of those, which alternates across the (111) planes, lies within 0.5 meV per Mn of it, which is too close to rank. The energy that is given for the best other order counts the lowest of the doubled cells too."]}, "run_times": {"this_property": ["r²SCAN+U single point, 5 runs (spin-polarised): from 50 s (42 atoms, 32 k-points) to 70 s (84 atoms, 16 k-points) on 16 vCPUs (AMD EPYC), summing to 5.1 min."]}}